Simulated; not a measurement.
{"formula": "BiSbTe3", "space_group": "P2/m", "property": "vacancy", "of": {"defect": "Sb vacancy", "charge": 0}, "method": {"name": "r²SCAN+rVV10 supercell, relaxed in a fixed cell", "program": "dft", "known_error": "In 25 pure metals the vacancy's energy was 0.3 eV from the measured one on average and up to 1.1 eV off, and five vacancies other than O's in compounds with a gap were 0.2 to 1.1 eV too low; no alloy or metallic compound was checked, and of magnetic compounds only two oxides, whose O vacancies were 0.3 and 0.9 eV too high."}, "notes": ["It is in a supercell of 60 atoms that repeats every 11.6 Å.", "In the compound the chemical potential of Sb is at most its element's, and wherever it is lower, the vacancy costs less by as much.", "This functional tends to spread holes that may really be localised, with a distortion and a deep level, and no starting structure was made to localise a single one.", "Only the neutral defect was calculated, though in a crystal with a gap a charged one may cost less.", "The values leave out spin–orbit coupling.", "The remaining notes are on the crystal's structure and ground state.", "The ground state's two gaps alone don't show whether spin–orbit coupling has inverted the bands.", "Without spin–orbit coupling, the gap in r²SCAN+rVV10 of a compound of Pb, Bi or Po can be far wider than the real one, as it is in PbTe and Bi₂Te₃.", "With spin–orbit coupling a gap in r²SCAN+rVV10 is usually too narrow, unless the bands are inverted, so it needn't be nearer the real one than the gap without."], "caution": "Some of these results are doubtful; see the notes after them.", "values": {"formation_energy_with_its_atom_put_in_its_element_eV": 1.19, "the_same_with_no_atom_moved_eV": 1.7, "element_as": "rhombohedral Sb (space group R-3m)", "change_of_net_moment_muB": null}, "structure": {"cell": {"a": 7.521, "b": 4.338, "c": 10.715, "beta": 103.49}, "sites": [["Bi", "2m", 0.3964, 0, 0.1946], ["Sb", "2n", 0.1015, 0.5, 0.8087], ["Te", "1a", 0, 0, 0], ["Te", "1e", 0.5, 0.5, 0], ["Te", "2m", 0.207, 0, 0.6467], ["Te", "2n", 0.2762, 0.5, 0.3593]], "relaxed_in": "r²SCAN+rVV10", "starting_structure": "an ordered model of a disordered alloy, made by putting other elements into a structure from the Materials Project or the Crystallography Open Database and relaxing it with the learned potential PET-OMat"}, "ground_state": {"method": "r²SCAN+rVV10", "program": "dft", "energy_above_hull_meV_per_atom": 0, "magnetic_order": "none"}, "notes_on_the_results": {"notes": ["Relaxing moves the nearest atoms: 6 Te by 0.02 Å outwards on average.", "It has no moment in this cell, where both spins share an odd number of electrons equally, though a lone vacancy would have at least one unpaired. The crystal's gap in r²SCAN+rVV10 is 0.47 eV, and the vacancy leaves 3.0 holes in the valence band or near it. Electrons or holes crowd the band of so small a cell, and an estimate of that, 0.77 eV, has been taken off the energy. Even so, the vacancy's energy can lie 0.5 eV from a lone one's.", "A learned potential (PET-OMat) gave DFT its first guess, and found no other low minimum by pushing the atoms around this vacancy. Four further starting structures for DFT had a new bond between two of the vacancy's anions. Those gave no clearly lower form."]}, "run_times": {"this_property": ["The learned potential PET-OMat, relaxations of a supercell with a vacancy (59 atoms, 1 defect position): 30 s on 16 vCPUs (Intel Xeon).", "r²SCAN+rVV10 relaxation in a fixed cell, 6 runs (6 k-points): from 65 s (60 atoms, 6 steps) to 1.8 min (59 atoms, 8 steps) on 16 vCPUs (AMD EPYC), summing to 9.1 min.", "r²SCAN+rVV10 single point, 13 runs: from 11 s (10 atoms, 144 k-points) to 1.7 min (59 atoms, 24 k-points) on 16 vCPUs (AMD EPYC), summing to 18 min.", "r²SCAN+rVV10 single point (10 atoms, 36 k-points): 7 s on 4 vCPUs (AMD EPYC).", "Together these used 7.4 vCPU-hours.", "Its runs, timed or not, include those on the perfect crystal, but not any shared ones behind its element's energy."]}}